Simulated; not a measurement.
{"formula": "CuMgCoO4", "space_group": "Imma", "property": "lattice thermal conductivity", "of": {"temperature_K": 300}, "method": {"name": "the phonons' Boltzmann equation with three-phonon, four-phonon and isotope scattering but none by spins, and wave-like tunnelling between branches, on forces from r²SCAN+U", "program": "The DFT code, phono3py 4.13 and FourPhonon 1.3, with our own scripts for the force constants", "known_error": "In our test of r²SCAN near 300 K on 44 crystals that are bonded in three dimensions, it lay typically 13% above single crystals' measured values and 50% above polycrystals', and one in ten was off by a factor of 2. None of those was a metal or a magnet, or held hydrogen."}, "notes": ["The conductivity is a mean over directions, for the perfect lattice as it is at 0 K, whether or not that survives to this temperature.", "The force constants were fitted to the forces in 50 randomly displaced supercells, with Born charges found by perturbation theory with PBEsol+U, on the crystal as relaxed in that, with a U of 3.32 eV on Co and 7 eV on Cu.", "The forces are those of the antiferromagnetic state that was calculated, at 0 K. Heat that the spins carry is left out, and so is their scattering of phonons. That scattering would lower the lattice's part, above all where the spins are disordered. In our test at 300 K, MnF₂, MnO and MnTe, and NiO and Fe₂O₃ with a U, came out at 0.7 to 1.4 times their measured conductivities, but Cr₂O₃ at 3.4 times.", "The strongest bonds set the cubic forces' share, which says little of a loosely held atom.", "The carriers' medians are weighted by the heat that each mode carries, and that of the free path needn't be the product of the other two. These medians follow whichever modes still carry the heat, so more scattering can raise them.", "Branches are counted from the lowest at each wavevector.", "The phonons' mesh has 490 wavevectors, and a listed mode's share of the heat is that of all its equivalent wavevectors together. The modes nearest Γ also stand for the longer waves that the mesh misses, so their shares, and those of the lowest frequencies, depend on the mesh.", "Tunnelling between branches is in the conductivity, and is left out of the shares of the heat and of the medians.", "The grains' walls are taken to scatter every phonon. The values by axis within one grain include tunnelling.", "The crystal is taken as perfectly ordered, and any mixing of its elements on one kind of site, as in a solid solution, would usually lower the conductivity, and greatly if their masses differ widely.", "An element's sites are numbered in the order in which the structure lists them.", "The heat capacity and the diffusivity too are the vibrations' alone.", "Wavevectors q are in the reciprocal axes of the conventional cell.", "The remaining notes are on the crystal's structure and ground state.", "r²SCAN binds monovalent Cu in oxides too weakly against divalent Cu and the metal, by about 0.1 eV for each Cu atom in our test against measurement. So it makes Cu₂O unstable against CuO and Cu, though the real one is stable.", "r²SCAN+U can choose the wrong magnetic order, or give one to a crystal that really has none."], "caution": "Some of these results are doubtful; see the notes after them.", "values": {"conductivity_W_per_m_K": 41, "conductivity_by_axis_W_per_m_K": {"a": 42, "b": 40, "c": 40}, "isotopically_pure_conductivity_W_per_m_K": 41, "conductivity_in_100_nm_grains_W_per_m_K": 17, "conductivity_by_axis_within_one_100_nm_grain_W_per_m_K": {"a": 17, "b": 16, "c": 16}, "frequency_below_which_heat_is_carried_in_100_nm_grains_cm-1": {"50%": 125, "90%": 308}, "percent_of_heat_by_the_lowest_three_branches_in_100_nm_grains": 70, "lattice_thermal_diffusivity_mm2_per_s": 13, "isochoric_heat_capacity_MJ_per_m3_K": 3.03, "heat_carriers": {"median_free_path_nm": 180, "median_speed_km_per_s": 4.2, "median_lifetime_ps": 37, "percent_of_heat_capacity_that_carries_half_the_heat": 0.79}, "frequency_below_which_heat_is_carried_cm-1": {"50%": 87, "90%": 209}, "percent_of_heat_by_frequency_cm-1": {"0 to 50": 17, "50 to 100": 41, "100 to 150": 26, "150 to 200": 4, "200 to 250": 4, "250 to 300": 2, "over 300": 4}, "percent_of_heat_by_branch": {"1": 23, "2": 37, "3": 27, "4": 1, "5": 2, "6": 2, "7 to 42": 8}, "modes_that_carry_the_most_heat": [{"branch": 3, "at": "q = (0, 1/7, 0)", "equivalent_wavevectors": 2, "frequency_cm-1": 62, "speed_km_per_s": 7.4, "lifetime_ps": 110, "percent_of_heat": 3.4}, {"branch": 3, "at": "q = (1/7, 0, 0)", "equivalent_wavevectors": 2, "frequency_cm-1": 64, "speed_km_per_s": 7.5, "lifetime_ps": 110, "percent_of_heat": 3.4}, {"branch": 2, "at": "q = (1/7, 1/7, 1/5)", "equivalent_wavevectors": 8, "frequency_cm-1": 64, "speed_km_per_s": 4.4, "lifetime_ps": 90, "percent_of_heat": 3.0}, {"branch": 3, "at": "q = (0, 1/7, 1/5)", "equivalent_wavevectors": 4, "frequency_cm-1": 90, "speed_km_per_s": 7.5, "lifetime_ps": 52, "percent_of_heat": 2.7}, {"branch": 2, "at": "q = (1/7, 1/7, 0)", "equivalent_wavevectors": 4, "frequency_cm-1": 53, "speed_km_per_s": 4.4, "lifetime_ps": 130, "percent_of_heat": 2.5}, {"branch": 3, "at": "q = (1/7, 0, 1/5)", "equivalent_wavevectors": 4, "frequency_cm-1": 90, "speed_km_per_s": 7.5, "lifetime_ps": 46, "percent_of_heat": 2.4}, {"branch": 3, "at": "q = (0, 0, 1/5)", "equivalent_wavevectors": 2, "frequency_cm-1": 56, "speed_km_per_s": 6.9, "lifetime_ps": 92, "percent_of_heat": 2.4}, {"branch": 1, "at": "q = (0, 0, 1/5)", "equivalent_wavevectors": 2, "frequency_cm-1": 36, "speed_km_per_s": 4.4, "lifetime_ps": 220, "percent_of_heat": 2.4}], "heat_capacity_weighted_anharmonic_linewidth_percent_of_frequency": 0.56, "cubic_forces_at_classical_thermal_displacements_percent_of_harmonic": 15, "four_phonon_percent_of_heat_carrying_phonons_scattering": 2, "tunnelling_percent_of_conductivity": 1}, "structure": {"cell": {"a": 5.76, "b": 5.805, "c": 8.208}, "sites": [["Cu", "4a", 0, 0, 0], ["Mg", "4e", 0, 0.25, 0.6238], ["Co", "4c", 0.25, 0.25, 0.25], ["O", "8h", 0, 0.0302, 0.2419], ["O", "8i", 0.2303, 0.25, 0.0181]], "relaxed_in": "r²SCAN+U (U = 2.3 eV on Co)", "starting_structure": "a calculated one from the Alexandria database"}, "ground_state": {"method": "r²SCAN+U", "program": "dft", "energy_above_hull_meV_per_atom": 8, "magnetic_order": "antiferromagnetic"}, "notes_on_the_results": {"notes": ["Those differ slightly, which adds to the error of any difference between the runs, and can by itself fail a check.", "The conductivity would be 2% higher without four-phonon scattering, and unchanged in the relaxation-time approximation.", "Our own correction for the longest sound waves, which phono3py's mesh samples poorly, gives 16% of the conductivity.", "By the fitted force constants, the lowest optical mode at Γ is 196 cm⁻¹, with 69% of its kinetic energy on Cu, 16% on Co and 15% on O (12% on O1); and the lowest mode of the waves that double the cell, at q = (0, 1/2, 1/2), is 103 cm⁻¹, moving the atoms mostly along a, with 37% of its kinetic energy on Co, 32% on O (19% on O1 and 13% on O2) and 25% on Cu. A mode can be low because its atoms are heavy, so these shares needn't show which atom is held most loosely.", "A separate calculation of its harmonic spectrum, by frozen waves, found no imaginary mode at its own wavevectors. Harmonic force constants are symmetric, but those from this crystal's frozen waves depart from that by up to 0.33 eV/Å², where under 0.01 is usual. So the waves' forces are unsound, perhaps because the electrons didn't keep one state as the atoms moved, and they don't show whether the crystal would distort. The same may have spoilt the numbers here.", "The remaining notes are on the crystal's structure and ground state.", "The crystal has moments on Cu, which has no U, and in our tests on such compounds the gap in r²SCAN+U was typically a third of HSE06's."]}, "run_times": {"this_property": ["Drawing of randomly displaced supercells: 3 s on 4 vCPUs (AMD EPYC).", "r²SCAN+U single point, with its SCF unconverged, 18 runs (spin-polarised): from 11 min (84 atoms, 2×2×2 k-mesh) to 4.5 h (140 atoms, 12 k-points) on 16 vCPUs (AMD EPYC), summing to 15 h.", "r²SCAN+U single point, 18 runs (spin-polarised): from 18 min (84 atoms, 2×2×2 k-mesh) to 3.6 h (140 atoms, 2×2×2 k-mesh) on 32 vCPUs, summing to 22 h.", "r²SCAN+U single point, 36 runs (spin-polarised): from 2.3 min (84 atoms, 2×2×2 k-mesh) to 29 min (140 atoms, 2×2×2 k-mesh) on 16 vCPUs (AMD EPYC), summing to 5.5 h.", "PBEsol+U single point, 6 runs (28 atoms, 36 k-points, spin-polarised): 17 to 33 s each on 4 vCPUs (AMD EPYC), summing to 2.6 min.", "PBEsol+U single point, 2 runs (28 atoms, spin-polarised): 20 s (150 k-points) and 27 s (192 k-points) on 16 vCPUs (AMD EPYC).", "PBEsol+U search for the lowest filling of the orbitals (28 atoms, 8 k-points, spin-polarised, light settings): 66 s on 4 vCPUs (AMD EPYC).", "PBEsol+U relaxation (28 atoms, 72 k-points, spin-polarised, 6 steps): 18 s on 16 vCPUs (AMD EPYC).", "PBEsol+U single point with band energies, 3 runs (28 atoms, 150 k-points, spin-polarised): from 18 s (bands at 17 k-points) to 35 s (bands at 108 k-points) on 16 vCPUs (AMD EPYC), summing to 79 s.", "PBEsol+U DFPT permittivity and Born charges with their ground state (28 atoms, 150 k-points, further k-points of its own for the field's response, spin-polarised): 4.2 min on 16 vCPUs (AMD EPYC).", "phono3py and FourPhonon, phonon Boltzmann transport with three-phonon scattering and randomly sampled four-phonon processes, after a fit of force constants to given forces (14 atoms, 490 three-phonon q-points): 3.6 min on 16 vCPUs (AMD EPYC).", "Together these used 1034 vCPU-hours."]}}